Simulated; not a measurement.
{"formula": "Na2MnP2O7", "space_group": "P1", "property": "refractive index and optical absorption", "method": {"name": "r²SCAN+U by independent particles, moved to HSE06's gap, without excitons, local fields, phonons or spin–orbit coupling", "program": "dft", "known_error": "We have no test on magnets, and in our tests on 54 other crystals with direct gaps over 1.2 eV, it missed the refractive index measured below the gap by 3% on average."}, "notes": ["In a magnet one shift for all transitions is crude, and those within an ion's own shell, which colour many such crystals, are missing.", "The onsets share the error of HSE06's gap. We have no test on such salts of divalent manganese, and in our tests on ten ionic halides without moments, to which it gave 4 to 6 eV, HSE06 was 1.1 to 2.6 eV narrower than the measured band gap.", "The remaining notes are on the crystal's structure and ground state.", "In our tests on oxides of divalent Mn or Ni, the gap in r²SCAN with a U was mostly too narrow, by up to 1.8 eV.", "r²SCAN+U can choose the wrong magnetic order, or give one to a crystal that really has none."], "caution": "The crystal's structure or ground state is in some doubt; see the notes after the results.", "values": {"refractive_index_at_long_wavelengths": 1.58, "electronic_permittivity": 2.48, "refractive_index_at_589_nm": 1.59, "refractive_index_at_589_nm_by_polarisation": {"at 36° from a": 1.58, "at 33° from b": 1.59, "at 56° from c": 1.59}, "birefringence_at_long_wavelengths": 0.011, "birefringence_at_589_nm": 0.012, "abbe_number": 68, "onset_of_direct_absorption_at_1_per_μm_eV": 6.17, "onset_above_band_gap_eV": 1.37, "onset_of_direct_absorption_at_10_per_μm_eV": 7.98, "direct_absorption_at_589_nm_per_μm": 0, "efficiency_of_an_ideal_solar_cell_0.5_μm_thick_by_direct_absorption_percent": 0.0}, "structure": {"cell": {"a": 6.662, "b": 9.561, "c": 11.008, "alpha": 64.92, "beta": 86.01, "gamma": 73.06}, "sites": [["Na", "1a", 0, 0, 0], ["Na", "1a", -0.0437, 0.6092, 0.3264], ["Na", "1a", 0.2207, 0.3972, 0.6029], ["Na", "1a", 0.336, 0.6526, 0.833], ["Na", "1a", 0.4415, 0.987, 0.9078], ["Na", "1a", 0.5581, 0.6917, 0.482], ["Na", "1a", 0.6293, 0.3131, 0.4396], ["Na", "1a", 0.7457, 0.357, 0.0553], ["Mn", "1a", 0.242, 1.001, 0.2289], ["Mn", "1a", 0.3131, 0.3926, 0.1841], ["Mn", "1a", 0.8636, 0.6016, 0.7505], ["Mn", "1a", 0.9451, 0.996, 0.7039], ["P", "1a", 0.0168, 0.7961, 0.5051], ["P", "1a", 0.1692, 0.1989, 0.4287], ["P", "1a", 0.2983, 0.3055, 0.9202], ["P", "1a", 0.4659, 0.944, 0.6553], ["P", "1a", 0.5132, 0.6813, 0.1667], ["P", "1a", 0.6702, 0.3147, 0.7591], ["P", "1a", 0.7175, 0.0455, 0.2805], ["P", "1a", 0.8936, 0.6828, 0.0121], ["O", "1a", 0.0396, 0.7892, 0.6456], ["O", "1a", 0.031, 0.5759, 0.1403], ["O", "1a", 0.1531, 0.2019, 0.2895], ["O", "1a", 0.1616, 0.4286, 0.7945], ["O", "1a", 0.2063, 0.8123, 0.4226], ["O", "1a", 0.2158, 0.1644, 0.0062], ["O", "1a", 0.2346, 0.3465, 0.4142], ["O", "1a", 0.2874, 0.9444, 0.7507], ["O", "1a", 0.3201, 0.8257, 0.1395], ["O", "1a", 0.3639, 0.0425, 0.5043], ["O", "1a", 0.3645, 0.3859, -0.0032], ["O", "1a", 0.4829, 0.5636, 0.1159], ["O", "1a", 0.5104, 0.2219, 0.8634], ["O", "1a", 0.5639, 0.3996, 0.6193], ["O", "1a", 0.5688, 0.7747, 0.6653], ["O", "1a", 0.57, 0.9535, 0.2755], ["O", "1a", 0.6139, 0.0279, 0.675], ["O", "1a", 0.6113, 0.2164, 0.266], ["O", "1a", 0.6164, 0.6002, 0.3071], ["O", "1a", 0.6767, 0.7697, 0.0613], ["O", "1a", 0.6968, 0.4298, 0.8145], ["O", "1a", 0.826, 0.9551, 0.4318], ["O", "1a", 0.8422, 0.5877, 0.9444], ["O", "1a", 0.868, 0.1771, 0.7803], ["O", "1a", 0.895, 0.0427, 0.185], ["O", "1a", 0.9463, 0.6502, 0.5199], ["O", "1a", 0.9738, 0.8208, 0.9159], ["O", "1a", 0.979, 0.1798, 0.5096]], "relaxed_in": "r²SCAN+U (U = 1.7 eV on Mn)", "starting_structure": "a calculated one from the Materials Project"}, "ground_state": {"method": "r²SCAN+U", "program": "dft", "energy_above_hull_meV_per_atom": 2, "magnetic_order": "ferrimagnetic"}, "notes_on_the_results": {"notes": ["Every transition is moved up by 1.03 eV, which makes the least direct gap 4.82 eV, as in HSE06. That is also its band gap, to within 0.02 eV.", "The transition across r²SCAN+U's least direct gap, at Γ, is forbidden or nearly so: its Kane energy 2|p|²/m is under 0.01 eV. The first transition at that point whose mean Kane energy is 1 eV or more lies 2.93 eV higher.", "Direct absorption that is under 1 per μm, but can still matter in a thick piece, begins at the least direct gap of 4.82 eV.", "Some polarisation reaches 1 per μm at 5.98 eV, and at 6.23 eV all of them do, a spread of 0.25 eV. The first polarisation lies at 50° from c and the last at 34° from c, 79° apart.", "The remaining notes are on the crystal's structure and ground state.", "The crystal's relaxation moved far from the starting structure.", "Its opposed Mn moments are equal, as in an antiferromagnet, and it counts as ferrimagnetic only because no symmetry relates their sites."]}, "run_times": {"this_property": ["HSE06 single point with band energies (48 atoms, 12 k-points, bands at 6 k-points, spin-polarised): 2.2 min on 32 vCPUs (Intel Xeon).", "r²SCAN+U single point with independent-particle optics (48 atoms, 96 k-points, 324 bands, k·p interpolation between the k-points, spin-polarised): 6.6 min on 16 vCPUs (AMD EPYC).", "r²SCAN+U single point with independent-particle optics (48 atoms, 96 k-points, 1 k-point for the optics, 99 empty bands, spin-polarised): 5.3 min on 16 vCPUs (AMD EPYC).", "Together these used 4.4 vCPU-hours."]}}